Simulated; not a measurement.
{"formula": "Co2Ni3", "space_group": "R-3m", "property": "magnetic moments under pressure", "method": {"name": "r²SCAN, from cells of slightly less and more volume with the shape and atoms relaxed, at 0 K", "program": "dft", "known_error": "In our tests of r²SCAN on three strongly magnetic metals, the net moment's fall with pressure was within 12% of the measured one in two of them, but three times too small in YFe₂, and in 29 crystals whose d ln m/d ln V was 1 or more, another meta-GGA found no magnetic order in half, and typically differed by a factor of two in the rest."}, "notes": ["The remaining notes are on the crystal's structure and ground state.", "r²SCAN puts the magnetic metals Cr, Fe and Co too low in energy beside many of their compounds, so one that has been made can seem unstable, most of all where that element is among its competing phases.", "r²SCAN can give a metal moments that are too large, or that the real one lacks, and can choose the wrong order."], "caution": "The crystal's structure or ground state is in some doubt; see the notes after the results.", "structure": {"cell": {"a": 2.454, "c": 30.449}, "sites": [["Co", "6c", 0, 0, 0.4002], ["Ni", "3a", 0, 0, 0], ["Ni", "6c", 0, 0, 0.2001]], "relaxed_in": "r²SCAN", "starting_structure": "a calculated one from the Alexandria database"}, "values": {"log_moment_slope_with_log_volume": 0.51, "hydrostatic_bulk_modulus_GPa": 222}, "ground_state": {"method": "r²SCAN", "program": "dft", "energy_above_hull_meV_per_atom": 26, "magnetic_order": "ferromagnetic"}, "notes_on_the_results": {"notes": ["With 2% less and more volume (steps of 0.02 in ln V), and the shape and atoms relaxed, in the same magnetic order, the pressure changes by +4.65 and −4.24 GPa, which is a bulk modulus of 222 GPa. Each 1% of volume changes a by 0.32% and c by 0.36%.", "The integral of the spin density's size, which is 1.39 μB per atom, changes by −1.07% when squeezed and by +0.96% when stretched, so d ln m/d ln V is 0.51. The net moment changes by −0.049 and +0.042 μB per formula unit.", "The remaining notes are on the crystal's structure and ground state.", "Another structure of this formula, one from Alexandria in space group I4/mmm, lies 18 meV per atom below the crystal."]}, "run_times": {"this_property": ["r²SCAN relaxation in a fixed cell, 5 runs (5 atoms, 1,600 k-points, spin-polarised): from 13 s (2 steps) to 16 s (3 steps) on 16 vCPUs (AMD EPYC), summing to 71 s."]}}